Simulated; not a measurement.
{"formula": "K3OI", "space_group": "Pm-3m", "property": "point defect", "of": {"defect": "interstitial K"}, "method": {"name": "r²SCAN+rVV10 supercell at one k-point, searched from several starting structures in PBEsol, relaxed in VASP, given its energies by single points in our DFT code, corrected for its size, and set against HSE06's band edges", "program": "VASP 6.6.1 for the supercells' structures, with our DFT code for their energies, our DFT code for the band edges and the permittivity, and pydefect 0.10.1 for the correction", "known_error": "This sort of defect wasn't checked systematically, but donors' levels deeper than 0.1 eV were 0.4 eV from measured ones on average, and anion vacancies' 0.6 eV; formation energies were 0.5 eV off for Schottky and Frenkel pairs, nearly all in halides, and a like calculation of neutral oxygen vacancies was 0.8 eV off. All those tests but the oxygen vacancies' had VASP's energies for the supercells, and not our DFT code's. The cells weren't relaxed again in our DFT code, which would usually change the energies only slightly."}, "notes": ["Charges from +1 to −1 were calculated, in a supercell of 50 atoms whose images lie 11.7 Å apart. There, at one mean-value k-point, away from Γ, VASP relaxed seven defect structures with PBEsol, and then, with r²SCAN+rVV10, the best at each charge that the defect held. A relaxation stops, often at its first step in the second functional, once it is predicted to gain under 4 meV more in the first or 8 meV in the second, and that gain is counted. One that runs out of steps may have up to 50 meV left. The size correction (after Kumagai and Oba) uses a static permittivity of 7.8.", "Only its likeliest places were calculated, so a lower one may have been missed. Only the nearest neighbours are listed, so longer bonds may be left out.", "The remaining notes are on the crystal's structure and ground state.", "The gap in r²SCAN+rVV10 is typically 20 to 30% too narrow, by our tests."], "caution": "Some of these results are doubtful; see the notes after them.", "structure": {"cell": {"a": 5.25}, "sites": [["K", "3c", 0, 0.5, 0.5], ["O", "1b", 0.5, 0.5, 0.5], ["I", "1a", 0, 0, 0]], "relaxed_in": "r²SCAN+rVV10", "starting_structure": "a measured one from the Crystallography Open Database"}, "values": {"host_band_gap_eV": 2.37, "stable_charges": [1, 0], "transition_levels": [{"charges": "+1/0", "above_valence_band_eV": 2.3, "below_conduction_band_eV": 0.08, "kind": "shallow donor"}], "formation_energy_with_fermi_level_at_valence_band_top_eV": {"+1": -0.32, "0": 1.97}, "formation_energy_with_fermi_level_in_mid_gap_eV": 0.86, "growth_for_these_energies": {"favours_the_defect": "most", "chemical_potentials_from_elements_at_0_K_eV": {"K": 0.0}, "in_equilibrium_with": ["elemental K"]}, "opposite_growth": {"chemical_potentials_from_elements_at_0_K_eV": {"K": -1.08}, "in_equilibrium_with": ["solid K₁₀O₃I₄ from Alexandria", "solid K₅IO₆ (structure by analogy)"], "adds_to_formation_energy_eV": 1.08}}, "ground_state": {"method": "r²SCAN+rVV10", "program": "our DFT code", "energy_above_hull_meV_per_atom": 0, "magnetic_order": "none"}, "notes_on_the_results": {"notes": ["Aligned by the mean electrostatic potential, HSE06's valence-band top lies 0.67 eV below r²SCAN+rVV10's, and its conduction-band bottom 0.18 eV above r²SCAN+rVV10's, whose gap is 1.51 eV with the supercell's settings. These values leave out spin–orbit coupling, which hardly changes the ground state's gap. Unless it is said below, a deep level stays put while those edges move, so its depth changes by that edge's shift.", "The formation energies and levels are from single points in our DFT code with r²SCAN+rVV10, at the same k-point, on the structures that VASP relaxed: the perfect cell's and the defect's at charges of +1, 0 and −1. The elements' energies are our DFT code's too, as the chemical potentials are. The structures, the spins, the orbitals that decide which states count and the band masses are VASP's. So are r²SCAN's own gap and band edges above.", "The level (+1/0) is shallow: no deeper state of its electron was found by a search that began in PBEsol, and a hydrogen-like model with a calculated band mass of 0.35 free-electron masses binds it by roughly 0.077 eV.", "At a charge of +1, it has 2 O at 2.62 Å, 3 K at 2.85 to 3.16 Å and 2 I at 3.23 Å, and one K atom has moved 1.4 Å away from it.", "With the Fermi level at the valence-band top, the formation energy is 5.91 eV at a charge of −1. By these runs that charge is never stable, and in a larger cell the defect may not keep it.", "I₂ and O₂ are taken as no richer than at 1000 K and 1 bar, and all else is at 0 K. With the Fermi level less than 0.32 eV above the valence-band top its energy is below zero, so it would form until it had pushed the Fermi level back.", "The remaining notes are on the crystal's structure and ground state.", "Learned potentials relaxed some other structures of this formula and put them higher, and DFT didn't calculate them, so one may still be lower."]}, "run_times": {"this_property": ["Our DFT code, r²SCAN single point, 2 runs (5 atoms): 5 s (54 k-points) and 5 s (256 k-points) on 4 vCPUs (AMD EPYC).", "Our DFT code, r²SCAN single point with band energies, 2 runs (5 atoms, 54 k-points): 5 s (bands at 2 k-points) and 7 s (bands at 36 k-points) on 4 vCPUs (AMD EPYC).", "Our DFT code, HSE06 single point (5 atoms, 54 k-points): 9 s on 16 vCPUs (AMD EPYC).", "Our DFT code, r²SCAN single point with band energies (5 atoms, 128 k-points, bands at 4 k-points): 6 s on 4 vCPUs (AMD EPYC).", "Our DFT code, r²SCAN DFPT Γ-point phonons, permittivity and Born charges with their ground state (5 atoms, 5×5×5 k-mesh, further k-points of its own for the field's response): 32 s on 4 vCPUs (AMD EPYC).", "pydefect, finite-size charge corrections, 7 runs: 2 to 3 s each on 4 vCPUs (AMD EPYC), summing to 16 s.", "Our DFT code, r²SCAN+rVV10 single point, 4 runs (1 k-point): from 8 s (50 atoms) to 58 s (51 atoms, spin-polarised) on 4 vCPUs (Intel Xeon), summing to 1.9 min.", "Our DFT code, r²SCAN+rVV10 single point with band energies (5 atoms, 128 k-points, bands at 4 k-points): 5 s on 4 vCPUs (Intel Xeon).", "Its runs, timed or not, include those on the perfect crystal, and any on an element, but not those behind its hull of competing phases."]}}